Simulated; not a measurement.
{"formula": "Rb3Au3Cl8", "space_group": "C2/c", "property": "band gap", "method": {"name": "HSE06, without phonons or spin–orbit coupling, but for the values that name the coupling", "program": "dft", "known_error": "In our one test on a compound with trivalent Cu, Ag or Au, the mixed-valent AgO, HSE06's gap was a few tenths of an eV narrower than the measured one, though it often overstates other metals' gaps between d levels."}, "notes": ["The change that spin–orbit coupling makes to the gap is from HSE06 made self-consistent with it.", "Coordinates of k are in the reciprocal axes of the conventional cell."], "caution": "The crystal's structure or ground state is in some doubt; see the notes after the results.", "structure": {"cell": {"a": 11.713, "b": 7.483, "c": 17.843, "beta": 99.93}, "sites": [["Rb", "4e", 0, 0.0147, 0.25], ["Rb", "8f", 0.1824, 0.5119, 0.5742], ["Au", "4a", 0, 0, 0], ["Au", "8f", 0.1099, 0.4966, 0.8049], ["Cl", "8f", 0.0365, 0.2909, 0.8801], ["Cl", "8f", 0.0661, 0.2226, 0.426], ["Cl", "8f", 0.1842, 0.0181, 0.0756], ["Cl", "8f", 0.2079, 0.3006, 0.2426]], "relaxed_in": "r²SCAN+rVV10", "starting_structure": "a measured one from the Crystallography Open Database"}, "values": {"band_gap_eV": 0.99, "gap_type": "direct", "valence_top_at": "zone-boundary point k = (1, 0, 0)", "conduction_bottom_at": "zone-boundary point k = (1, 0, 0)", "least_direct_gap_eV": 0.99, "band_gap_with_spin_orbit_eV": 0.95, "least_direct_gap_with_spin_orbit_eV": 0.95}, "ground_state": {"method": "r²SCAN+rVV10", "program": "dft", "energy_above_hull_meV_per_atom": 0, "band_gap_eV": 0.58, "band_gap_with_spin_orbit_eV": 0.52, "magnetic_order": "none"}, "notes_on_the_results": {"notes": ["In hindsight, the test on AgO probably shows no error of HSE06's.", "The remaining notes are on the crystal's structure and ground state.", "Its volume ends 6% smaller than in the measured structure from which it began, which is beyond the usual error."]}, "run_times": {"this_property": ["HSE06 single point with band energies (28 atoms, 16 k-points, bands at 4 k-points): 39 s on 32 vCPUs (AMD EPYC).", "HSE06 single point with band energies (28 atoms, 9 k-points, bands at 1 k-point): 29 s on 16 vCPUs (AMD EPYC).", "HSE06+SOC single point with band energies (28 atoms, 9 k-points, bands at 1 k-point): 2.0 min on 32 vCPUs (AMD EPYC).", "Together these used 93 vCPU-minutes."]}}